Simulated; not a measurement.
{"formula": "ScVO4", "space_group": "Cmcm", "property": "point defect", "of": {"defect": "Co on Sc's site"}, "method": {"name": "r²SCAN supercell at one k-point, searched from several starting structures in PBEsol, relaxed in VASP, given its energies by single points in our DFT code, corrected for its size, and set against HSE06's band edges", "program": "VASP 6.6.1 for the supercells' structures, with our DFT code for their energies, our DFT code for the band edges and the permittivity, and pydefect 0.10.1 for the correction", "known_error": "Twenty-nine levels of Ti to Cu, nearly all in tetrahedral semiconductors, were 0.2 eV from measured ones on average, but both in gaps of over 3.5 eV were 0.8 too high; formation energies were 0.5 eV off for Schottky and Frenkel pairs, nearly all in halides, and a like calculation of neutral oxygen vacancies was 0.8 eV off. All those tests but the oxygen vacancies' had VASP's energies for the supercells, and not our DFT code's. The cells weren't relaxed again in our DFT code, which would usually change the energies only slightly. A capture's relaxation and emission peak are more sensitive to that."}, "notes": ["Charges from +2 to −2 were calculated, in a supercell of 72 atoms whose images lie 9.5 Å apart. There, at one mean-value k-point, away from Γ, VASP relaxed 26 defect structures with PBEsol, and then, with r²SCAN, the best at each charge that the defect held. A relaxation stops, often at its first step in the second functional, once it is predicted to gain under 4 meV more in the first or 8 meV in the second, and that gain is counted. One that runs out of steps may have up to 50 meV left. The size correction (after Kumagai and Oba) uses a static permittivity of 12.6 to 14.8 by axis.", "Where Co has a partly filled d or f shell, its levels are less sure, since r²SCAN misplaces such a shell.", "The remaining notes are on the crystal's structure and ground state.", "In our tests on thirteen oxides of pentavalent V, the gap in r²SCAN was from 13% narrower than the measured one to 30% wider, and more often wider."], "caution": "Some of these results are doubtful; see the notes after them.", "structure": {"cell": {"a": 5.682, "b": 8.43, "c": 6.518}, "sites": [["Sc", "4a", 0, 0, 0], ["V", "4c", 0, 0.3599, 0.25], ["O", "8f", 0, 0.2449, 0.0433], ["O", "8g", 0.24, 0.9752, 0.25]], "relaxed_in": "r²SCAN", "starting_structure": "a calculated one from the Open Quantum Materials Database"}, "values": {"host_band_gap_eV": 4.63, "stable_charges": [2, 1, 0, -1], "further_charges_may_be_stable": true, "transition_levels": [{"charges": "+2/+1", "above_valence_band_eV": 0.63, "below_conduction_band_eV": 4.0}, {"charges": "+1/0", "above_valence_band_eV": 1.45, "below_conduction_band_eV": 3.17}, {"charges": "0/-1", "above_valence_band_eV": 2.38, "below_conduction_band_eV": 2.25}], "formation_energy_with_fermi_level_at_valence_band_top_eV": {"+2": -1.26, "+1": -0.62, "0": 0.83, "-1": 3.21}, "formation_energy_with_fermi_level_in_mid_gap_eV": 0.83, "growth_for_these_energies": {"favours_the_defect": "most", "chemical_potentials_from_elements_at_0_K_eV": {"Co": -1.72, "Sc": -8.37}, "in_equilibrium_with": ["O₂ gas at 1000 K and 1 bar", "solid ScV₃O₉ from Alexandria", "solid Co₃O₄ from the Materials Project"]}, "unpaired_electrons": {"+2": 2, "+1": 1, "0": 0, "-1": 3}, "capture_of_a_carrier": {"charge_before": 1, "captures": "electron", "zero_phonon_line_eV": 3.18, "relaxation_energy_eV": 0.54, "mean_phonon_energy_meV": 97, "huang_rhys_factor": null, "classical_barrier_to_nonradiative_capture_eV": null, "emission_peak_if_radiative_eV": 2.63, "emission_width_at_300_K_eV": 0.55}}, "ground_state": {"method": "r²SCAN", "program": "our DFT code", "energy_above_hull_meV_per_atom": 13, "magnetic_order": "none"}, "notes_on_the_results": {"notes": ["Aligned by the mean electrostatic potential, HSE06's valence-band top lies 0.66 eV below r²SCAN's, and its conduction-band bottom 0.56 eV above r²SCAN's, whose gap is 3.41 eV with the supercell's settings. Unless it is said below, a deep level stays put while those edges move, so its depth changes by that edge's shift.", "The formation energies and levels are from single points in our DFT code with r²SCAN, at the same k-point, on the structures that VASP relaxed: the perfect cell's and the defect's at charges of +2, +1, 0, −1 and −2. The elements' energies are our DFT code's too, as the chemical potentials are. The structures, the spins, the orbitals that decide which states count and the relaxation that follows a capture are VASP's. So are r²SCAN's own gap and band edges above, and the energy by which the perfect crystal traps a carrier, which therefore compares only roughly with the energies here.", "At a charge of 0, it has 6 O at 1.88 to 1.95 Å, where Sc had 6 O at 2.08 to 2.14 Å. At a charge of −1, with three unpaired electrons and 90% of the atoms' spin on one Co, it has 6 O at 1.98 to 2.14 Å, where Sc had 6 O at 2.08 to 2.14 Å. At a charge of +1, with one unpaired electron and 76% of the atoms' spin on one Co, it has 6 O at 1.83 to 1.94 Å, where Sc had 6 O at 2.08 to 2.14 Å. At a charge of +2, with two unpaired electrons and 70% of the atoms' spin on one Co, it has 6 O at 1.80 to 1.93 Å, where Sc had 6 O at 2.08 to 2.14 Å. At a charge of −2, with two unpaired electrons and 78% of the atoms' spin on one Co, it has 6 O at 1.95 to 2.16 Å, where Sc had 6 O at 2.08 to 2.14 Å.", "At a charge of +1 the defect can capture an electron from the conduction-band bottom, which frees 3.18 eV. The atoms then move, by 0.7 amu^½ Å in mass-weighted distance, and give 0.54 eV to phonons, so the emission peaks at 2.63 eV. Of that relaxation, 0.31 eV is the correction for the cell's size, mostly for the ions' polarisation beyond it. The motion and its forces are only those within the cell. By the forces that set off that motion, the phonons' mean energy is 97 meV. That makes the band 0.54 eV wide at half its height in the cold, and 0.55 eV at 300 K. The classical barrier to capture and the Huang–Rhys factor are too sensitive to the small forces that were left on the initial structure to be given. Any error in HSE06's gap passes into these energies. Stiff modes rule the phonons' mean energy, so a Huang–Rhys factor made from it would be a lower bound. This isn't the light of a transition within Co's own d or f shells, which wasn't calculated. The electron is taken from its band's edge, though by this method it first traps itself in this crystal, by 0.39 eV, which would lower the zero-phonon line by as much. In our tests in GaN, this method's emission peaks were 0.15 to 0.9 eV too low.", "At a charge of −2, but for the move of the conduction-band bottom to HSE06's, electrons are bound hardly more deeply than in the perfect crystal, if at all, and may lie on the host. So that charge isn't counted. Whether a charge more negative than −1 is stable isn't known, since that turns on an energy that this method can't give.", "These numbers aren't settled, and are only for information. With the Fermi level at the valence-band top, the formation energy came out at 7.68 eV at a charge of −2. Counted from the valence-band top, the runs put the level (−1/−2) at 4.47 eV.", "O₂ is taken as no richer than at 1000 K and 1 bar, and all else is at 0 K. With the Fermi level less than 0.63 eV above the valence-band top, or less than 1.42 eV below the conduction-band bottom, its energy is below zero, so it would form until it had pushed the Fermi level back.", "The level (+2/+1) lies inside r²SCAN's own valence band, and would leave the gap if it moved with that edge to HSE06's. By this method, the last hole at a charge of +2 is bound hardly more deeply, if at all, than one that traps itself in the perfect crystal, which gains 0.45 eV with its self-interaction avoided. So it may belong or pass to the host, and that charge may not be stable. An electron that might trap itself beside it wasn't sought. Only the nearest neighbours are listed, so longer bonds may be left out. In such a compound of V, HSE06's gap may be too wide as well as too narrow, and the levels' depths err with it. The edges' error also passes into the formation energies of charged states, and of those with a shallow or localised carrier.", "The remaining notes are on the crystal's structure and ground state.", "The crystal lies 13 meV per atom above another structure of this formula, a measured one (COD 4501809) in space group I4_1/amd."]}, "run_times": {"this_property": ["Our DFT code, r²SCAN single point (12 atoms, 60 k-points): 7 s on 4 vCPUs (AMD EPYC).", "Our DFT code, HSE06 single point with band energies (12 atoms, 45 k-points, bands at 5 k-points): 53 s on 16 vCPUs (AMD EPYC).", "Our DFT code, r²SCAN single point with band energies (12 atoms, 180 k-points, bands at 4 k-points): 8 s on 4 vCPUs (AMD EPYC).", "Our DFT code, r²SCAN DFPT Γ-point phonons, permittivity and Born charges with their ground state (12 atoms, 60 k-points, further k-points of its own for the field's response): 19 s on 16 vCPUs (AMD EPYC).", "pydefect, finite-size charge corrections, 30 runs: 2 to 4 s each on 4 vCPUs (AMD EPYC), summing to 80 s.", "Our DFT code, r²SCAN single point, 6 runs (72 atoms, 1 k-point): from 40 s to 2.9 min (spin-polarised, charged cell) on 4 vCPUs (Intel Xeon), summing to 10 min.", "Its runs, timed or not, include those on the perfect crystal, and any on an element, but not those behind its hull of competing phases."]}}